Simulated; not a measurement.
{"formula": "CdZnTeSe", "space_group": "Cc", "property": "electric field gradients and quadrupole couplings", "method": {"name": "r²SCAN+rVV10", "program": "dft", "known_error": "In our tests on 74 crystals, 83 quadrupole couplings of various elements lay typically 10% from the measured ones, and within 25% four times in five, though small ones can be far off."}, "notes": ["The gradients are for atoms at rest. Vzz is the tensor's principal value of largest size. A coupling is the size of eQVzz/h, for the isotope's tabulated quadrupole moment Q (Stone, IAEA, INDC(NDS)-0833, 2021).", "Spin–orbit coupling is left out, which can move the gradients at and beside Te. In our tests it moved some heavy elements' by next to nothing, and Bi's in Bi₂Se₃ by over half.", "The remaining notes are on the crystal's structure and ground state.", "The gap in r²SCAN+rVV10 is typically 20 to 30% too narrow, by our tests.", "With spin–orbit coupling a gap in r²SCAN+rVV10 is usually too narrow, so it needn't be nearer the real one than the gap without."], "values": {"sites": {"Cd": {"Vzz_1e21_V_per_m2": 1.89, "asymmetry": 0.36}, "Zn": {"Vzz_1e21_V_per_m2": -0.97, "asymmetry": 0.32, "Vzz_axis": "at 31° to its shortest bond (to Se)", "isotope": "67Zn", "quadrupole_coupling_size_MHz": 2.86, "highest_NQR_line_MHz": 0.841}, "Te": {"Vzz_1e21_V_per_m2": -3.99, "asymmetry": 0.12}, "Se": {"Vzz_1e21_V_per_m2": 1.99, "asymmetry": 0.45}}}, "structure": {"cell": {"a": 8.637, "b": 8.634, "c": 7.363, "beta": 125.16}, "sites": [["Cd", "4a", 0, 0.1352, 0], ["Zn", "4a", 0.023, 0.3875, 0.4997], ["Te", "4a", 0.1517, 0.1377, 0.7501], ["Se", "4a", 0.1255, 0.3885, 0.2497]], "relaxed_in": "r²SCAN+rVV10", "starting_structure": "a calculated one from the Open Quantum Materials Database"}, "ground_state": {"method": "r²SCAN+rVV10", "program": "dft", "energy_above_hull_meV_per_atom": 35, "magnetic_order": "none"}, "run_times": {"this_property": ["r²SCAN+rVV10 single point with electric field gradients (8 atoms, 180 k-points): 35 s on 4 vCPUs (AMD EPYC)."]}}